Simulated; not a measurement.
{"formula": "Er(OH)2Cl", "space_group": "P2_1/m", "property": "Seebeck coefficient against doping and temperature", "of": {"carriers": "electrons"}, "method": {"name": "Boltzmann equation at a constant relaxation time, on r²SCAN's bands with spin–orbit coupling and without rVV10", "program": "VASP 6.6.1 and BoltzTraP2 26.3.1", "known_error": "In our only tests with gaps over 1 eV in r²SCAN, on three oxides and TiCoSb, whose gaps reach 2.2 eV, it fell short of all 14 measured coefficients, typically by a third."}, "notes": ["The bands are VASP's, with its own PAW files, since our DFT code can't give spin–orbit coupling with the PAW files that we made to hold 4f in the core. So their gap without the coupling can differ from the ground state's.", "BoltzTraP2 interpolated the bands from 203 k-points that symmetry leaves distinct, and misses further points near the edges by about 1 meV.", "Each mass is that of one parabolic band with as many electrons and the same conductivity or Seebeck coefficient.", "The values without an axis are for grains of all orientations side by side. In so low a symmetry the axes are the conductivity's principal ones, which are found anew at each doping and temperature.", "While one sign of carrier conducts, the coefficient depends on how the relaxation time changes with energy, and not on its length. The second set of values has scattering in proportion to the density of states, which in doped crystals missed measurements by more, nearly always falling short, and sometimes had the wrong sign.", "The highest power factor is sought among the dopings of 10¹⁷ to 10²¹ per cm³ that give the coefficient the carriers' own sign, and leave the Fermi level within 0.5 eV of the gap.", "Doping only moves the Fermi level in the static crystal's bands, which is crude at 10²¹ per cm³. Phonon drag and polarons are left out, and whether the crystal can be so doped or so heated isn't calculated.", "The remaining notes are on the crystal's structure and ground state.", "Er is calculated as trivalent, with its 4f electrons held in the core, so their moment and levels are left out. Its PAW file is pslibrary's, regenerated with an added f projector that was set by agreement with VASP.", "The gap in r²SCAN+rVV10 is usually too narrow, but the 4f levels that are left out, above all Pr's and Tb's, can really lie inside a wide gap, and make the real one narrower still."], "values": {"net_doping_per_cm3": [1e+18, 1e+19, 1e+20, 1e+21], "seebeck_coefficient_microvolt_per_K": {"300 K": [-499, -303, -129, -40], "600 K": [-595, -397, -209, -75], "900 K": [-654, -456, -263, -104]}, "seebeck_coefficient_with_scattering_by_density_of_states_microvolt_per_K": {"300 K": [-444, -251, -87, -11], "600 K": [-535, -338, -152, -30], "900 K": [-588, -390, -199, -50]}, "seebeck_coefficient_by_axis_microvolt_per_K": {"best conducting": {"300 K": [-502, -306, -132, -43], "600 K": [-600, -403, -214, -78], "900 K": [-659, -461, -268, -104]}, "second": {"300 K": [-498, -302, -128, -41], "600 K": [-594, -396, -208, -78], "900 K": [-655, -457, -265, -109]}, "third": {"300 K": [-495, -300, -125, -28], "600 K": [-585, -387, -198, -57], "900 K": [-638, -440, -246, -86]}}, "conductivity_over_relaxation_time_1e18_per_ohm_m_s": {"300 K": [0.027, 0.27, 2.6, 20], "600 K": [0.025, 0.25, 2.4, 20], "900 K": [0.023, 0.23, 2.2, 19]}, "conductivity_over_relaxation_time_by_axis_1e18_per_ohm_m_s": {"best conducting": {"300 K": [0.033, 0.33, 3.3, 28], "600 K": [0.032, 0.32, 3.1, 27], "900 K": [0.03, 0.3, 2.9, 25]}, "second": {"300 K": [0.033, 0.33, 3.2, 24], "600 K": [0.03, 0.3, 2.9, 24], "900 K": [0.028, 0.28, 2.7, 23]}, "third": {"300 K": [0.015, 0.15, 1.4, 8.9], "600 K": [0.013, 0.13, 1.3, 8.4], "900 K": [0.011, 0.11, 1.1, 7.8]}}, "fermi_level_above_the_conduction_band_bottom_eV": {"300 K": [-0.08, -0.02, 0.06, 0.29], "600 K": [-0.23, -0.11, 0.03, 0.27], "900 K": [-0.4, -0.22, -0.02, 0.25]}, "conductivity_mass_in_electron_masses": {"300 K": [1.0, 1.0, 1.1, 1.4], "600 K": [1.1, 1.1, 1.2, 1.4], "900 K": [1.2, 1.2, 1.3, 1.5]}, "seebeck_mass_in_electron_masses": {"300 K": [1.0, 1.0, 1.1, 1.3], "600 K": [1.1, 1.1, 1.1, 1.3], "900 K": [1.2, 1.2, 1.2, 1.3]}, "highest_power_factor_over_relaxation_time_1e10_W_per_m_K2_s": {"300 K": 4.3, "600 K": 12, "900 K": 22}, "doping_at_that_power_factor_per_cm3": {"300 K": 1e+20, "600 K": 3e+20, "900 K": 5e+20}, "seebeck_coefficient_at_that_power_factor_microvolt_per_K": {"300 K": -129, "600 K": -126, "900 K": -143}, "gap_of_these_bands_eV": 5.27}, "structure": {"cell": {"a": 6.113, "b": 3.544, "c": 6.541, "beta": 106.14}, "sites": [["Er", "2e", 0.2162, 0.25, 0.3892], ["O", "2e", 0.0476, 0.25, 0.6609], ["O", "2e", 0.6044, 0.25, 0.4085], ["H", "2e", 0.1425, 0.25, 0.8067], ["H", "2e", 0.6247, 0.25, 0.2668], ["Cl", "2e", 0.7298, 0.25, 0.9275]], "relaxed_in": "r²SCAN+rVV10", "starting_structure": "a measured one from the Crystallography Open Database"}, "ground_state": {"method": "r²SCAN+rVV10", "program": "our DFT code", "energy_above_hull_meV_per_atom": 0, "magnetic_order_without_4f_moments": "none"}, "notes_on_the_results": {"notes": ["The bands have a gap of 5.27 eV, against a gap of 5.30 eV without spin–orbit coupling. The 4f electrons of Er are held in the core. That leaves out their moments, which would scatter the carriers, and their levels, which may lie in the gap and trap them.", "Within 0.3 eV of their bottom, the conduction bands have minima at Γ (one valley)."]}, "run_times": {"this_property": ["VASP, r²SCAN single point, 2 runs (12 atoms): 44 s (36 k-points, light settings) and 2.0 min (144 k-points) on 4 vCPUs (AMD EPYC).", "VASP, r²SCAN single point with band energies (12 atoms, 72 k-points, bands at 142 k-points): 6.7 min on 4 vCPUs (Intel Xeon).", "VASP, r²SCAN+SOC single point with band energies, 3 runs (12 atoms, 72 k-points): from 5.9 min (bands at 25 k-points) to 14 min (bands at 84 k-points) on 16 vCPUs (AMD EPYC), summing to 32 min.", "BoltzTraP2, band interpolation and Boltzmann transport (12 atoms, 16 bands, 203 irreducible k-points): 10 s on 4 vCPUs (AMD EPYC).", "BoltzTraP2, band interpolation and search for valleys (12 atoms, 16 bands, 203 irreducible k-points): 4 s on 4 vCPUs (AMD EPYC).", "Together these used 9.1 vCPU-hours."]}}